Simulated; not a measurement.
{"material": "amorphous ZrSiO₄", "defect": "interstitial Cl", "method": "These results are calculated by density functional theory, in the hybrid HSE06 unless a key names another functional. The film is modelled by 6 periodic cells, with no surface, which were chosen from 8 for a low energy, a wide gap and few dangling bonds. First the learned potential PET-MAD-S 1.6 quenched them from the melt at about 70 K/ps, with springs to keep hot anions from pairing. r²SCAN then aged each by keeping whichever of over 100 local disturbances lowered it, and r²SCAN+rVV10 relaxed it to zero stress. Plain r²SCAN then relaxed its atoms once more. Each site is a random hollow of a cell. The film only relaxes about the defect, and isn't melted or annealed with it, so an impurity that was there during growth may be bonded otherwise. The search can move the defect by a bond or more, and to another place at each charge. Our plane-wave PAW DFT code relaxed each charge at fixed volume and spin, first in r²SCAN (500 eV) from distorted starts and from the neighbouring charges' structures, and then in HSE06 (450 eV) from the best of those, at Γ. Spin–orbit coupling and zero-point motion are left out. Charged cells have Kumagai and Oba's correction, and vertical levels that of Gake et al., both in our own code, with the film's dielectric constants from perturbation theory in r²SCAN, at Γ in one to three of its cells.", "known_error": "In our tests, mostly on vacancies, H and main-group guests in oxides and nitrides, a site's thermodynamic level in HSE06 moved by 0.05 eV in VASP at the same structures (root mean square), by 0.2 in a cell four times as large, and by 0.2 with 60% more starts, which moved a mean of six sites by 0.1. Most hardly moved, and a few by 1 eV or more. Those starts moved HSE06's vertical levels by 0.4 eV, and formation energies in both HSE06 and r²SCAN by 0.2, apart from two sites in Si₃N₄. Where we compared them, HSE06's gaps of such cells lay from about 1.5 eV under measured ones (SiO₂ and AlN) to about 1 over (Nb₂O₅), so whether a level near an edge is in a real film's gap isn't settled.", "check_against_measurements": "In HSE06, eleven vertical levels in amorphous oxides were 0.9 eV from measured absorption, photoemission and detrapping energies (root mean square), which misses our bar of 0.6, though an absorption also has the attraction that these leave out. The error in a change was 1.2 eV, against 2.1 for predicting none. HSE06's thermodynamic levels in two silicate glasses failed against redox potentials in melts: under 80% of pairs were in order, and changes were worse than predicting none. A melt compensates each charge and these cells don't, and the errors follow the defect's charge, by about 1 eV for each unit.", "definitions": "A level is the Fermi level at which two relaxed charges are equal in energy, whatever barrier lies between them. A vertical level keeps the atoms of its first charge, and has no attraction between electron and hole. Each method's edges are its own highest filled and lowest empty levels of the same cell with nothing added. They can be tail states, and they and the film's own traps can lie on the miscoordinated atoms that a fast quench leaves. U is the level at which a charge gains an electron less that at which it loses one. It is given only at sites where every carrier is on or beside the defect, so its mean needn't be the difference of the mean levels. A carrier counts as spread if under about half of it lies in a sphere of 15 atoms' volume. So small a cell can't hold a shallow, hydrogen-like state. A state with no unpaired electron is spin-restricted. Each method has its own state of each charge, which is the lowest that it found, except that one with a spread carrier has to be 0.7 eV lower to count, and one with a carrier trapped elsewhere 0.5 eV. Charges that weren't tried can be lower, as the film itself can trap further carriers. A bond is any contact within 0.45 Å of the covalent radii's sum that no third atom bridges at over 80°. Formation energies have the Fermi level at the method's own valence edge, and exchange atoms with Cl₂ molecules. They leave out what the glass itself gained, where undoing the defect shows a gain. An atom's spin or share is that in its Voronoi cell.", "charges_tried": ["+1", "0", "−1"], "site": "2 of 6", "place_angstrom": [2.7, 5.97, 10.75], "the_host_cells_atoms_by_number_of_bonds_in_r2scan": {"O": {"2": 32, "3": 39, "4": 1}, "Si": {"4": 18}, "Zr": {"5": 3, "6": 7, "7": 8}}, "structure_before_relaxing_made_from_the_r2scan_host": {"lattice_angstrom": [[11.028, 0.114, 0.381], [0.112, 11.26, 0.017], [0.367, 0.01, 11.612]], "positions_angstrom": {"O1": [5.9, 6.84, 2.68], "O2": [11.51, 11.15, 10.94], "O3": [-0.08, 6.08, 7.48], "O4": [7.45, 10.49, 5.19], "O5": [1.99, 9.55, 8.91], "O6": [4.42, 2.88, 4.65], "O7": [8.17, 1.47, 6.29], "O8": [6.18, 8.03, 11.2], "O9": [11.1, 9.07, 1.96], "O10": [3.85, 5.33, 5.72], "O11": [1.14, 10.84, 6.61], "O12": [5.14, 4.31, 2.47], "O13": [6.89, -0.25, 10.3], "O14": [5.23, 5.64, 10.82], "O15": [6.33, 10.91, 7.71], "O16": [4.76, 4.67, 8.41], "O17": [9.39, 10.22, 3.48], "O18": [1.28, 6.15, 5.4], "O19": [2.7, 10.31, 11.41], "O20": [9.18, 3.65, 7.45], "O21": [5.06, 1.32, 9.52], "O22": [7.92, 8.37, 1.56], "O23": [2.5, 5.04, 3.43], "O24": [4.96, 10.0, 1.11], "O25": [2.21, 4.19, 0.99], "O26": [0.69, 2.37, -0.25], "O27": [0.73, 9.95, 4.07], "O28": [0.64, 6.53, 1.48], "O29": [8.57, 1.56, 2.5], "O30": [10.12, 5.06, 4.32], "O31": [0.73, 7.97, 10.87], "O32": [3.21, 3.15, 10.12], "O33": [4.71, 0.4, 5.49], "O34": [3.58, 7.67, 10.35], "O35": [8.69, 6.06, 6.06], "O36": [5.48, 9.4, 3.85], "O37": [2.67, 9.38, 2.21], "O38": [9.8, 10.63, 6.08], "O39": [6.49, 1.42, 3.72], "O40": [2.38, 7.22, 7.5], "O41": [5.49, 8.11, 7.44], "O42": [6.31, 1.74, 0.93], "O43": [1.35, 2.84, 3.07], "O44": [0.28, 8.41, 6.22], "O45": [6.96, 8.01, 5.37], "O46": [8.93, 7.3, 3.62], "O47": [3.3, 7.43, 4.28], "O48": [8.22, 8.9, 7.86], "O49": [6.65, 3.68, 10.05], "O50": [3.56, 2.24, 7.54], "O51": [9.72, -0.35, 8.96], "O52": [9.34, 9.4, 11.16], "O53": [7.37, 5.11, 3.98], "O54": [0.77, 3.35, 5.64], "O55": [2.47, 0.75, 9.19], "O56": [6.58, 3.38, 6.86], "O57": [9.16, 0.73, 11.39], "O58": [6.99, 6.0, 8.78], "O59": [2.14, 1.23, 4.93], "O60": [10.07, 3.92, 1.77], "O61": [9.07, 3.21, 11.47], "O62": [11.26, 11.65, 2.22], "O63": [9.76, 5.94, 11.79], "O64": [7.19, 10.71, 2.08], "O65": [4.05, 1.13, 2.92], "O66": [3.71, 9.79, 6.68], "O67": [3.67, 7.16, 1.07], "O68": [7.88, 1.68, 8.68], "O69": [7.44, 4.88, 1.45], "O70": [4.62, 10.0, 9.46], "O71": [3.1, 1.89, 0.81], "O72": [10.48, 1.61, 4.68], "Si73": [2.78, 5.98, 4.74], "Si74": [9.98, 10.76, 10.54], "Si75": [8.7, 5.94, 4.43], "Si76": [4.84, 7.13, 11.24], "Si77": [7.92, 2.66, 7.37], "Si78": [7.03, 1.06, 2.18], "Si79": [4.93, 1.39, 4.27], "Si80": [2.52, 2.94, 11.58], "Si81": [6.42, 5.31, 2.64], "Si82": [0.9, 2.18, 4.51], "Si83": [8.86, 4.54, 0.78], "Si84": [5.93, 5.01, 9.49], "Si85": [1.97, 10.68, 10.0], "Si86": [0.98, 7.07, 6.77], "Si87": [5.77, 11.04, 9.24], "Si88": [3.6, 1.94, 9.15], "Si89": [0.27, 9.91, 5.64], "Si90": [10.96, 10.26, 3.03], "Zr91": [4.66, 3.81, 6.65], "Zr92": [7.49, 2.06, 10.69], "Zr93": [2.79, 0.36, 6.58], "Zr94": [4.33, 8.17, 2.81], "Zr95": [1.81, 8.16, 0.52], "Zr96": [3.41, 11.06, 1.43], "Zr97": [10.44, 4.83, 6.52], "Zr98": [10.13, 1.74, 1.04], "Zr99": [8.72, 0.71, 4.54], "Zr100": [6.85, 9.54, 0.31], "Zr101": [3.47, 3.27, 2.59], "Zr102": [7.64, 8.94, 3.62], "Zr103": [0.59, 4.82, 2.38], "Zr104": [3.64, 8.48, 8.39], "Zr105": [9.83, 7.77, 0.8], "Zr106": [5.68, 9.64, 5.95], "Zr107": [8.45, 10.87, 7.6], "Zr108": [7.38, 7.28, 7.28], "Cl109": [2.7, 5.97, 10.75]}}, "gap_in_hse06_ev": 5.5, "gap_in_r2scan_ev": 4.24, "levels": [{"charges": "+1/0", "above_valence_edge_in_hse06_ev": 2.62, "below_conduction_edge_in_hse06_ev": 2.87, "above_valence_edge_in_r2scan_ev": 1.66}, {"charges": "0/−1", "above_valence_edge_in_hse06_ev": 1.13, "below_conduction_edge_in_hse06_ev": 4.36, "above_valence_edge_in_r2scan_ev": 0.38}, {"charges": "+1/−1", "above_valence_edge_in_hse06_ev": 1.88, "below_conduction_edge_in_hse06_ev": 3.62, "above_valence_edge_in_r2scan_ev": 1.02}], "vertical_levels": [{"from_charge": "0", "to_charge": "−1", "above_valence_edge_in_hse06_ev": 3.24, "below_conduction_edge_in_hse06_ev": 2.25}], "u_by_charge_in_hse06_ev": {"0": -1.49}, "states_in_hse06": [{"charge": "+1", "unpaired_electrons": 0, "carriers": "on or beside the defect", "lowest_of_the_charges_tried_at_fermi_levels": "below 1.88 eV", "formation_energy_in_hse06_ev": -1.56, "formation_energy_in_r2scan_ev": -0.87, "correction_included_in_hse06_ev": 0.29, "bonds_of_the_added_Cl": "O at 1.67 Å", "new_bonds_between_anions": ["O31–Cl109 at 1.67 Å"], "unpaired_electrons_tried_in_either_method": [0, 2], "starts": {"HSE06": 1, "r²SCAN": 32}, "largest_force_ev_per_angstrom": 0.039, "relaxed_positions_of_atoms_that_moved_over_0.15_angstrom": {"O1": [5.84, 6.7, 2.7], "O22": [7.74, 8.39, 1.62], "O24": [4.97, 10.38, 0.86], "O28": [0.75, 6.59, 1.6], "O31": [0.61, 7.75, 10.9], "O35": [8.74, 6.17, 5.96], "O37": [2.78, 9.25, 2.16], "O46": [8.98, 7.31, 3.43], "O52": [9.36, 9.42, 11.36], "O63": [9.67, 6.04, 12.06], "O69": [7.38, 4.74, 1.44], "Zr94": [4.32, 7.99, 2.91], "Zr105": [9.61, 7.82, 1.19], "Cl109": [1.04, 6.31, 10.18]}}, {"charge": "0", "unpaired_electrons": 1, "carriers": "on or beside the defect", "formation_energy_in_hse06_ev": 1.06, "formation_energy_in_r2scan_ev": 0.8, "bonds_of_the_added_Cl": "Zr at 2.43 Å", "atoms_with_most_spin": [{"atom": "O31", "spin": 0.6, "from_the_added_atom_angstrom": 2.4, "bonds": "Zr at 2.00, Zr at 2.13 Å"}, {"atom": "Cl109", "spin": 0.39}], "other_minima": [{"uncorrected_energy_over_this_in_hse06_ev": 0.25, "unpaired_electrons": 1}], "unpaired_electrons_tried_in_either_method": [1], "starts": {"HSE06": 2, "r²SCAN": 23}, "largest_force_ev_per_angstrom": 0.024, "relaxed_positions_of_atoms_that_moved_over_0.15_angstrom": {"O1": [5.92, 7.04, 2.56], "O5": [2.07, 9.46, 9.16], "O8": [6.29, 8.03, 11.08], "O9": [11.03, 8.92, 1.97], "O12": [5.03, 4.51, 2.45], "O14": [5.46, 5.56, 10.93], "O18": [1.22, 6.22, 5.23], "O19": [3.0, 11.09, 11.24], "O21": [5.01, 1.22, 9.43], "O24": [5.01, 9.85, 1.08], "O25": [2.33, 4.4, 0.76], "O28": [0.54, 6.21, 1.65], "O30": [9.75, 5.06, 4.39], "O31": [0.84, 7.5, 10.87], "O34": [3.75, 7.26, 10.13], "O35": [8.54, 6.09, 6.18], "O37": [2.83, 9.84, 2.41], "O40": [2.32, 7.33, 7.34], "O43": [1.29, 2.75, 2.87], "O44": [0.13, 8.39, 6.15], "O47": [3.27, 7.36, 4.03], "O53": [7.03, 5.3, 4.15], "O54": [0.56, 3.58, 5.15], "O55": [2.43, 0.72, 8.82], "O59": [2.11, 1.43, 4.99], "O60": [10.03, 3.86, 1.92], "O62": [11.14, 11.55, 2.17], "O63": [9.67, 5.94, 11.99], "O69": [7.44, 4.83, 1.69], "O70": [4.72, 9.84, 9.47], "O71": [3.22, 2.13, 0.9], "Si75": [8.41, 6.05, 4.55], "Si76": [5.0, 7.09, 11.15], "Si81": [6.32, 5.48, 2.67], "Si82": [0.84, 2.17, 4.37], "Si83": [8.83, 4.52, 0.95], "Si85": [2.07, 10.8, 9.98], "Si86": [0.94, 7.09, 6.63], "Zr94": [4.21, 8.39, 2.65], "Zr95": [1.88, 6.38, 0.16], "Zr96": [3.59, 11.2, 1.34], "Zr97": [10.24, 4.84, 6.5], "Zr103": [0.36, 4.65, 2.84], "Cl109": [1.18, 5.33, 9.86]}}, {"charge": "−1", "unpaired_electrons": 0, "lowest_of_the_charges_tried_at_fermi_levels": "above 1.88 eV", "formation_energy_in_hse06_ev": 2.19, "formation_energy_in_r2scan_ev": 1.18, "correction_included_in_hse06_ev": -0.04, "bonds_of_the_added_Cl": "Zr at 2.40 Å", "unpaired_electrons_tried_in_either_method": [0], "starts": {"HSE06": 1, "r²SCAN": 17}, "largest_force_ev_per_angstrom": 0.026, "relaxed_positions_of_atoms_that_moved_over_0.15_angstrom": {"O1": [5.88, 6.95, 2.53], "O5": [2.13, 9.47, 9.13], "O9": [11.02, 8.95, 2.09], "O14": [5.46, 5.55, 10.93], "O19": [3.01, 11.04, 11.27], "O21": [5.06, 1.18, 9.44], "O24": [5.03, 9.85, 1.1], "O25": [2.19, 4.37, 0.87], "O28": [0.48, 6.28, 1.44], "O30": [9.95, 5.04, 4.36], "O31": [0.85, 7.71, 10.89], "O32": [3.33, 2.96, 10.16], "O34": [3.76, 7.24, 10.06], "O37": [2.85, 9.82, 2.44], "O40": [2.31, 7.33, 7.39], "O47": [3.27, 7.41, 4.08], "O53": [7.19, 5.22, 4.03], "O54": [0.69, 3.44, 5.52], "O55": [2.46, 0.72, 8.87], "O67": [3.62, 7.18, 0.87], "O70": [4.76, 9.8, 9.48], "O71": [3.17, 2.13, 0.97], "Si75": [8.55, 5.98, 4.48], "Si76": [4.98, 7.08, 11.17], "Zr94": [4.21, 8.33, 2.61], "Zr95": [1.77, 6.45, -0.22], "Zr96": [3.6, 11.18, 1.37], "Zr103": [0.44, 4.73, 2.57], "Cl109": [1.33, 4.94, 9.72]}}]}